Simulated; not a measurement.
{"formula": "CrRhPd2", "space_group": "P4/mmm", "property": "relaxed structure and formation energy", "method": {"name": "r²SCAN", "program": "dft", "known_error": "On magnetic metals in our tests, it missed measured formation enthalpies by 0.08 eV per atom and volumes by 2% on average. Its competing phases and elements may have used any of our builds. Put on one zero, their energies agreed within 0.13 meV per atom in nine of ten, but about one magnetic run in fifty ended in another state."}, "notes": ["A learned potential took the relaxation's first steps, and DFT finished it. No distortion of lower symmetry was looked for, except any that an order of spins or orbitals brings, so the crystal may be unstable against one.", "The hull is built from a list of measured and predicted phases of these elements, in the same method. Most of those were relaxed by a learned potential and then loosely by DFT, which in a few left the potential's cell as it was.", "In our tests the cohesive energies of 22 transition metals missed by 0.4 eV per atom on average, and a compound carries its elements' errors in proportion.", "The states at the Fermi level are averaged over about 0.1 eV.", "Our list of phases has no other structure of this formula, so none was compared.", "r²SCAN puts the magnetic metals Cr, Fe and Co too low in energy beside many of their compounds, so one that has been made can seem unstable, most of all where that element is among its competing phases. In our tests, the formation energies of CoSb, Co₂P, Zr₂Co, HfCo₂, FeGe, FeSi and Cr₃Si lay about 0.1 to 0.2 eV per atom above measured ones, but those of Pt's alloys with Cr or Fe (CrPt₃, FePt, FePt₃ and Fe₃Pt) lay about as far below.", "r²SCAN can give a metal moments that are too large, or that the real one lacks, and can choose the wrong order."], "values": {"formation_energy_eV_per_atom": -0.085, "energy_above_hull_meV_per_atom": 74, "cohesive_energy_eV_per_atom": 4.37, "band_gap_eV": 0.0, "states_at_fermi_level_per_eV_per_atom": 1.24, "unenhanced_sommerfeld_coefficient_mJ_per_K2_per_mol_of_atoms": 2.92, "density_g_per_cm3": 10.63, "volume_Å3_per_atom": 14.36, "magnetic_order": "antiferromagnetic", "kind_of_order_is_decided_in_this_method": true, "net_moment_μB_per_formula_unit": 0.0, "dimensions_of_bonding": 3, "is_polar": false, "nearest_neighbours_Å": {"Cr–Pd": 2.73, "Rh–Pd": 2.73}, "neighbours": {"Cr": "8 Pd at 2.73 Å and 4 Rh at 2.73 Å [cuboctahedron]", "Rh": "8 Pd at 2.73 Å and 4 Cr at 2.73 Å [cuboctahedron]", "Pd": "4 Cr at 2.73 Å, 4 Rh at 2.73 Å and 4 Pd at 2.73 Å [cuboctahedron]"}, "shortest_distances_of_other_pairs_Å": {"Cr–Cr": 3.85, "Rh–Rh": 3.85}, "lowest_mixture_of_other_formulas": [{"formula": "CrPd3", "space_group": "Pm-3m", "share_of_atoms": 0.667, "formation_energy_eV_per_atom": -0.161, "structure_is_from": "the Materials Project"}, {"formula": "CrRh3", "space_group": "Pm-3m", "share_of_atoms": 0.333, "formation_energy_eV_per_atom": -0.155, "structure_is_from": "the Materials Project"}], "energy_above_that_mixture_meV_per_atom": 74}, "structure": {"cell": {"a": 3.861, "c": 3.852}, "sites": [["Cr", "1a", 0, 0, 0], ["Rh", "1c", 0.5, 0.5, 0], ["Pd", "2e", 0, 0.5, 0.5]], "relaxed_in": "r²SCAN", "before_relaxation": {"source": "a calculated one from the Alexandria database", "space_group": "P4/mmm", "cell": {"a": 3.853, "c": 3.895}, "sites": [["Cr", "1a", 0, 0, 0], ["Rh", "1c", 0.5, 0.5, 0], ["Pd", "2e", 0, 0.5, 0.5]]}}, "notes_on_the_results": {"notes": ["The formation energy is relative to antiferromagnetic bcc Cr, fcc Rh and fcc Pd (ferromagnetic in r²SCAN, unlike the real metal; the moments lower that metal by about 10 meV per Pd atom)."]}, "run_times": {"relaxation_and_ground_state": ["The learned potential PET-OMat, first guess at the structure, which DFT may not use (4 atoms): 8 s on 4 vCPUs (Intel Xeon).", "r²SCAN single point, 2 runs (4 atoms, spin-polarised): 21 s (150 k-points) and 22 s (588 k-points, light settings) on 4 vCPUs (Intel Xeon).", "r²SCAN relaxation (4 atoms, 640 k-points, spin-polarised, 6 steps): 25 s on 4 vCPUs (Intel Xeon).", "r²SCAN relaxation, 2 runs (spin-polarised, 5 steps): 11 s (8 atoms, 9×9×9 k-mesh) and 19 s (4 atoms, 3,456 k-points) on 16 vCPUs (AMD EPYC).", "r²SCAN single point, 10 runs (spin-polarised): from 12 s (4 atoms, 588 k-points, light settings) to 45 s (8 atoms, 9×9×9 k-mesh) on 4 vCPUs (Intel Xeon), summing to 3.7 min.", "r²SCAN single point with band energies (8 atoms, 9×9×9 k-mesh, bands at 163 k-points, spin-polarised): 9 s on 16 vCPUs (AMD EPYC).", "Together these used 30 vCPU-minutes."]}}